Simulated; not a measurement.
{"formula": "NiIrZn2", "space_group": "P4/mmm", "property": "phonon-limited electrical resistivity", "method": {"name": "Harmonic phonons and their coupling to the electrons by linear response in r²SCAN, without spin–orbit coupling, and then the Boltzmann equation, whose result our own script scales to the converged plasma energy", "program": "dft", "known_error": "In our tests it gave 0.35 to 1.6 times the measured resistivities of 37 compounds, and typically 0.85 times."}, "notes": ["The mesh of phonons stands for a supercell 12 Å wide. The electrons' smearing of 0.4 eV, with which the phonons were calculated, can hide a weak charge-density wave. For the sums over the Fermi surface, the phonons and their coupling were interpolated onto a much denser mesh.", "The resistivity that is given without an axis is the inverse of the conductivity's mean over directions, the mean free path is a mean too, and the plasma energy a root mean square.", "Spin–orbit coupling is left out, which may matter with Ir.", "In our tests on 20 superconductors, λ in r²SCAN was typically 1.5 times the value inferred from experiment."], "caution": "Some of these results are doubtful; see the notes after them.", "values": {"resistivity_300K_microohm_cm": 4.7, "resistivity_by_axis_300K_microohm_cm": {"a": 4.3, "c": 5.9}, "resistivity_rise_300K_percent_per_K": 0.35, "resistivity_77K_microohm_cm": 0.88, "resistivity_of_8nm_wire_along_best_of_three_axes_300K_microohm_cm": 17, "current_weighted_mean_free_path_300K_nm": 28, "drude_lifetime_300K_fs": 33, "electronic_thermal_conductivity_by_wiedemann_franz_300K_W_per_m_K": 160, "plasma_energy_eV": 5.6, "plasma_energy_by_axis_eV": {"a": 5.8, "c": 5.1}, "root_mean_square_fermi_speed_1e6_m_per_s": 0.73, "states_of_both_spins_at_fermi_level_per_eV_per_atom": 0.28, "electron_phonon_coupling_lambda": 0.11, "transport_electron_phonon_coupling": 0.13, "phonon_energy_below_which_half_of_the_transport_coupling_lies_meV": 12, "phonon_energy_below_which_half_of_the_resistivity_at_77K_lies_meV": 11}, "structure": {"cell": {"a": 4.075, "c": 3.056}, "sites": [["Ni", "1a", 0, 0, 0], ["Ir", "1c", 0.5, 0.5, 0], ["Zn", "2e", 0, 0.5, 0.5]], "relaxed_in": "r²SCAN", "starting_structure": "a calculated one from the Alexandria database"}, "ground_state": {"method": "r²SCAN", "program": "dft", "energy_above_hull_meV_per_atom": 0, "magnetic_order": "none"}, "notes_on_the_results": {"notes": ["The density of states is averaged over much less than 0.1 eV, and a mean over that range differs from it.", "In μΩ cm, the resistivity is 1207 times the transport coupling, λ_tr, over the square of the plasma energy in eV, times 0.97 for how fully 300 K excites the phonons, and times 0.94 for the rest: the current favours the states that scatter least, and the bands change within kT of the Fermi level. The rise with temperature and the value at 77 K are by Ziman's formula, which at 77 K lay 10 to 80% above the full Boltzmann equation in our tests.", "The wire is a square one along a, the best of three directions at right angles, whose walls scatter every electron diffusely. Wires in other directions may differ: in our two tests on cubic metals, they gave up to 7% more in NiAl, and about twice as much in ReO₃.", "The mean free path isn't scaled to the converged plasma energy, and its convergence with the mesh for the Fermi surface wasn't checked. With an eighth of the points on the mesh for the Fermi surface, the resistivity comes out 2% higher, and changes by up to 3% along single directions, and the wire's differs by 1%. The full mesh's density of states is within 3% of the converged one. The phonons' own mesh wasn't refined. At q = (0.5, 0, 0), q = (0.5, 0, 0.5), q = (0.5, 0.5, 0) and q = (0.5, 0.5, 0.5) in the reciprocal axes of the cell that is given, where a distortion would double the primitive cell, the phonons are merely interpolated, so an instability there could be missed.", "The remaining notes are on the crystal's structure and ground state.", "Learned potentials relaxed some other structures of this formula and put them higher, and DFT didn't calculate them, so one may still be lower."]}, "run_times": {"this_property": ["r²SCAN single point (4 atoms, 160 k-points): 5 s on 4 vCPUs (Intel Xeon).", "r²SCAN relaxation (4 atoms, 768 k-points, 3 steps): 10 s on 4 vCPUs (Intel Xeon).", "r²SCAN relaxation (4 atoms, 3,840 k-points, 4 steps): 11 s on 16 vCPUs (Intel Xeon).", "r²SCAN DFPT electron–phonon coupling with its ground state, Boltzmann resistivity and Eliashberg equations (4 atoms, 972 k-points, 36-point q-mesh, 18,432-point fine k- and q-mesh): 5.8 min on 60 vCPUs (Intel Xeon).", "Together these used 5.8 vCPU-hours."]}}